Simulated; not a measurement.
{"formula": "Zr6AlSn", "space_group": "P-6m2", "property": "Bader charges", "method": {"name": "r²SCAN, with Bader's analysis of the density", "program": "our DFT code", "known_error": "In our tests on over 100 crystals, our DFT code's and VASP's mean charges of an element differed by 0.01 e in the median, and by about 0.3 e at most, in perchlorates, where our DFT code's match a calculation with all the electrons."}, "notes": ["A Bader charge is not an oxidation state: in a salt it's usually smaller, and in an alloy it also counts how the atoms share the space.", "Our own script averages the atoms' charges, and gives any maximum of the density on a bond between two like atoms of a non-metal or metalloid to those atoms.", "Electrons between the atoms, as in an electride, count as an atom's unless the density has a maximum there.", "The values leave out spin–orbit coupling."], "structure": {"cell": {"a": 6.259, "c": 5.124}, "sites": [["Zr", "3j", 0.4972, 0.5028, 0], ["Zr", "3k", 0.8373, 0.1627, 0.5], ["Al", "1a", 0, 0, 0], ["Sn", "1d", "1/3", "2/3", 0.5]], "relaxed_in": "r²SCAN", "starting_structure": "a calculated one from the Alexandria database"}, "values": {"mean_charges_e": {"Zr": 0.46, "Al": -1.09, "Sn": -1.66}, "mean_basin_volumes_Å3": {"Zr": 20.1, "Al": 23.9, "Sn": 29.3}}, "ground_state": {"method": "r²SCAN", "program": "our DFT code", "energy_above_hull_meV_per_atom": 34, "magnetic_order": "none"}, "notes_on_the_results": {"notes": ["The remaining notes are on the crystal's structure and ground state.", "Another structure of this formula, one built by analogy with a form of Zr₆InAl, in space group P4/mmm, lies 9 meV per atom below the crystal."]}, "run_times": {"this_property": ["Our DFT code, r²SCAN single point with Bader charges (8 atoms, 640 k-points): 23 s on 4 vCPUs (AMD EPYC)."]}}